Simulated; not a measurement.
{"formula": "CdCN2", "space_group": "R-3m", "property": "Seebeck coefficient against doping and temperature", "of": {"carriers": "holes"}, "method": {"name": "Boltzmann equation at a constant relaxation time, on HSE06's bands with spin–orbit coupling, as our own script fitted them to its levels and r²SCAN's", "program": "The DFT code and BoltzTraP2 26.3.1"}, "notes": ["BoltzTraP2 interpolated the bands from 580 k-points that symmetry leaves distinct, and misses further points near the edges by about 1 meV.", "Each mass is that of one parabolic band with as many holes and the same conductivity or Seebeck coefficient.", "The values without an axis are for grains of all orientations side by side.", "While one sign of carrier conducts, the coefficient depends on how the relaxation time changes with energy, and not on its length. The second set of values has scattering in proportion to the density of states, which in doped crystals missed measurements by more, nearly always falling short, and sometimes had the wrong sign.", "Doping only moves the Fermi level in the static crystal's bands, which is crude at 10²¹ per cm³. Phonon drag and polarons are left out, and whether the crystal can be so doped or so heated isn't calculated.", "The remaining notes are on the crystal's structure and ground state.", "The gap in r²SCAN is typically 20 to 30% too narrow, by our tests."], "caution": "Some of these results are doubtful; see the notes after them.", "values": {"net_doping_per_cm3": [1e+18, 1e+19, 1e+20, 1e+21], "seebeck_coefficient_microvolt_per_K": {"300 K": [708, 510, 314, 127], "600 K": [776, 578, 379, 183], "900 K": [811, 613, 414, 217]}, "seebeck_coefficient_with_scattering_by_density_of_states_microvolt_per_K": {"300 K": [662, 464, 275, 118], "600 K": [759, 561, 364, 176], "900 K": [801, 602, 404, 209]}, "seebeck_coefficient_by_axis_microvolt_per_K": {"a": {"300 K": [714, 516, 318, 129], "600 K": [778, 580, 382, 185], "900 K": [813, 615, 416, 218]}, "c": {"300 K": [704, 506, 309, 125], "600 K": [773, 575, 377, 182], "900 K": [809, 611, 413, 215]}}, "conductivity_over_relaxation_time_1e18_per_ohm_m_s": {"300 K": [0.035, 0.35, 3.5, 34], "600 K": [0.033, 0.33, 3.3, 33], "900 K": [0.032, 0.32, 3.2, 32]}, "conductivity_over_relaxation_time_by_axis_1e18_per_ohm_m_s": {"a": {"300 K": [0.025, 0.25, 2.5, 25], "600 K": [0.025, 0.25, 2.5, 25], "900 K": [0.024, 0.24, 2.4, 24]}, "c": {"300 K": [0.053, 0.53, 5.3, 50], "600 K": [0.05, 0.5, 5.0, 48], "900 K": [0.048, 0.48, 4.7, 47]}}, "fermi_level_below_the_valence_band_top_eV": {"300 K": [-0.14, -0.09, -0.02, 0.06], "600 K": [-0.34, -0.23, -0.1, 0.04], "900 K": [-0.56, -0.38, -0.2, 0.0]}, "conductivity_mass_in_electron_masses": {"300 K": [0.81, 0.81, 0.82, 0.84], "600 K": [0.85, 0.85, 0.85, 0.86], "900 K": [0.88, 0.88, 0.88, 0.89]}, "seebeck_mass_in_electron_masses": {"300 K": [5.3, 5.3, 5.3, 4.8], "600 K": [4.5, 4.5, 4.4, 4.1], "900 K": [3.9, 3.9, 3.9, 3.7]}, "highest_power_factor_over_relaxation_time_1e10_W_per_m_K2_s": {"300 K": 57, "600 K": 110, "900 K": 150}, "doping_at_that_power_factor_per_cm3": {"300 K": 6e+20, "600 K": 1e+21, "900 K": 1e+21}, "seebeck_coefficient_at_that_power_factor_microvolt_per_K": {"300 K": 162, "600 K": 183, "900 K": 217}, "gap_of_these_bands_eV": 3.63}, "structure": {"cell": {"a": 3.547, "c": 14.549}, "sites": [["Cd", "3a", 0, 0, 0], ["C", "3b", 0, 0, 0.5], ["N", "6c", 0, 0, 0.4156]], "relaxed_in": "r²SCAN", "starting_structure": "a measured one from the Crystallography Open Database"}, "ground_state": {"method": "r²SCAN", "program": "dft", "energy_above_hull_meV_per_atom": 0, "magnetic_order": "none"}, "notes_on_the_results": {"notes": ["The bands are r²SCAN's, corrected by a fit to HSE06's own levels at 64 k-points. Near the edges the fit misses a point that is left out of it by about 1 meV, on average.", "The bands have a gap of 3.63 eV, against a gap of 2.77 eV in r²SCAN with spin–orbit coupling.", "Within 0.3 eV of their top, the valence bands have maxima at Γ (one valley), at the zone-boundary point k = (0, 0.5, 1) (3 valleys) and at Γ (one valley, 0.03 eV lower). Here k is in the reciprocal axes of the conventional cell. Valleys with a barrier of under 15 meV between them count as one.", "The highest power factor is sought among the dopings of 10¹⁷ to 10²¹ per cm³ that give the coefficient the carriers' own sign, and leave the Fermi level within 0.5 eV of the gap. At 600 and 900 K it is still rising at one of those limits."], "on_the_method": {"known_error": "In our only tests with gaps over 1 eV in r²SCAN, on three oxides and TiCoSb, whose gaps reach 2.2 eV, it fell short of all 14 measured coefficients, typically by a third."}}, "run_times": {"this_property": ["r²SCAN+SOC single point with band energies, 4 runs (4 atoms, 196 k-points): from 7 s (bands at 16 k-points) to 10 s (bands at 98 k-points) on 4 vCPUs (AMD EPYC), summing to 33 s.", "r²SCAN+SOC single point with band energies, 2 runs (4 atoms, 196 k-points): 5 s (bands at 171 k-points) and 6 s (bands at 239 k-points) on 16 vCPUs (AMD EPYC).", "Gaussian-process model of a hybrid's correction to the bands, 3 runs: 1 to 2 s each on 4 vCPUs (AMD EPYC), summing to 4 s.", "HSE06+SOC single point with band energies, 2 runs (4 atoms, 108 k-points, light settings): 19 s (bands at 20 k-points) and 26 s (bands at 28 k-points) on 16 vCPUs (AMD EPYC).", "BoltzTraP2, band interpolation and Boltzmann transport (4 atoms, 3 bands, 580 irreducible k-points): 12 s on 4 vCPUs (AMD EPYC).", "BoltzTraP2, band interpolation and search for valleys (4 atoms, 3 bands, 580 irreducible k-points): 10 s on 4 vCPUs (AMD EPYC).", "Together these used 19 vCPU-minutes."]}}